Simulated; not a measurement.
{"formula": "Ba3Al2HfO8", "space_group": "P-3m1", "property": "phonon spectrum", "method": {"name": "harmonic phonons by finite displacements in r²SCAN", "program": "Our DFT code for the forces and phonopy 4.13 for the interpolation, with our own scripts for the force constants and sums", "known_error": "In our tests of r²SCAN, 11 of 136 crystals with a measured structure had an imaginary mode, and in 7 crystals whose lowest mode was at 20i to 73i cm⁻¹, VASP's lay within 9 cm⁻¹ of it."}, "notes": ["The force constants are from frozen waves at 4 distinct wavevectors, on a superlattice that is at least 11 Å across.", "The LO–TO splitting is from Born charges and ε∞ found by perturbation theory in our DFT code with r²SCAN.", "The optical frequencies at Γ are without the shift of the longitudinal modes.", "The zone's boundary is listed only where a wave doubles the cell.", "The dispersion's lines are in the reciprocal axes of the conventional cell, and run from Γ up to the wave that doubles the primitive cell. A point with * is interpolated, which is least sure for the lowest branches, and can make a real mode imaginary. At ζ = 0 the longitudinal modes have their shift for that direction. A mode with * that lies below the lowest calculated one may be the interpolation's own error.", "A negative frequency is an imaginary one.", "The values leave out spin–orbit coupling.", "The remaining notes are on the crystal's structure and ground state.", "The gap in r²SCAN is typically 20 to 30% too narrow, by our tests."], "caution": "Some of these results are doubtful; see the notes after them.", "structure": {"cell": {"a": 5.749, "c": 7.408}, "sites": [["Ba", "1a", 0, 0, 0], ["Ba", "2d", "1/3", "2/3", 0.3196], ["Al", "2d", "1/3", "2/3", 0.7648], ["Hf", "1b", 0, 0, 0.5], ["O", "2d", "1/3", "2/3", 0.9946], ["O", "6i", 0.1688, 0.8312, 0.6674]], "relaxed_in": "r²SCAN", "starting_structure": "a calculated one from the Alexandria database"}, "values": {"has_imaginary_modes": true, "most_imaginary_frequency_cm-1": -95, "most_imaginary_at": "A", "highest_frequency_cm-1": 938, "optical_frequencies_at_gamma_cm-1": [-91, -91, 93, 93, 94, 94, 97, 98, 134, 135, 135, 143, 143, 165, 209, 209, 224, 233, 233, 268, 302, 302, 306, 360, 360, 424, 442, 442, 450, 450, 471, 665, 665, 692, 692, 744, 813, 856, 867], "highest_longitudinal_frequency_at_gamma_cm-1": 936, "frequencies_at_zone_boundary_cm-1": {"A": [-95, -95, 42, 42, 79, 79, 102, 102, 108, 116, 124, 133, 142, 142, 153, 153, 166, 198, 198, 223, 236, 236, 301, 301, 318, 328, 359, 359, 428, 443, 443, 450, 450, 466, 665, 665, 692, 692, 781, 823, 855, 938], "M": [-70, -58, -27, 76, 80, 91, 94, 96, 101, 102, 124, 131, 159, 170, 175, 179, 199, 224, 226, 238, 249, 266, 271, 302, 309, 325, 343, 361, 436, 438, 442, 455, 487, 489, 664, 682, 694, 751, 756, 844, 846, 855], "L": [-55, -28, -20, 88, 89, 97, 100, 103, 104, 112, 131, 135, 147, 156, 171, 186, 208, 214, 224, 239, 264, 273, 276, 290, 309, 323, 366, 372, 409, 411, 444, 449, 479, 488, 664, 683, 694, 739, 758, 833, 866, 871]}, "dispersion_cm-1": {"(ζ, 0, 0)": {"ζ = 0": [-91, -24, 0, 0, 0, 93, 94, 94, 97, 98, 103, 134, 135, 135, 143, 154, 165, 209, 209, 223, 233, 268, 274, 302, 306, 352, 360, 360, 424, 442, 450, 450, 463, 471, 665, 692, 692, 744, 774, 813, 856, 867], "ζ = 1/4*": [-83, 27, 41, 47, 74, 75, 92, 98, 104, 106, 110, 138, 144, 148, 150, 177, 182, 208, 214, 239, 255, 258, 260, 294, 312, 345, 351, 359, 423, 439, 454, 459, 472, 479, 665, 685, 693, 750, 761, 829, 852, 862], "ζ = 1/2": [-70, -58, -27, 76, 80, 91, 94, 96, 101, 102, 124, 131, 159, 170, 175, 179, 199, 224, 226, 238, 249, 266, 271, 302, 309, 325, 343, 361, 436, 438, 442, 455, 487, 489, 664, 682, 694, 751, 756, 844, 846, 855]}, "(ζ, ζ, 0)": {"ζ = 0": [-91, -24, 0, 0, 0, 93, 94, 94, 97, 98, 103, 134, 135, 135, 143, 154, 165, 209, 209, 223, 233, 268, 274, 302, 306, 352, 360, 360, 424, 442, 450, 450, 463, 471, 665, 692, 692, 744, 774, 813, 856, 867], "ζ = 1/3*": [-99, -38, -38, 81, 90, 90, 96, 99, 99, 118, 142, 142, 153, 162, 162, 215, 215, 216, 220, 231, 231, 266, 291, 302, 302, 334, 334, 365, 432, 432, 438, 469, 487, 487, 677, 677, 685, 756, 756, 845, 845, 850], "ζ = 1/2": [-70, -58, -27, 76, 80, 91, 94, 96, 101, 102, 124, 131, 159, 170, 175, 179, 199, 224, 226, 238, 249, 266, 271, 302, 309, 325, 343, 361, 436, 438, 442, 455, 487, 489, 664, 682, 694, 751, 756, 844, 846, 855]}, "(0, 0, ζ)": {"ζ = 0": [-91, -91, 0, 0, 0, 93, 93, 94, 94, 98, 106, 135, 135, 143, 143, 163, 165, 209, 209, 223, 233, 233, 302, 302, 306, 356, 360, 360, 442, 442, 449, 450, 450, 471, 665, 665, 692, 692, 768, 813, 867, 936], "ζ = 1/4*": [-93, -93, 28, 28, 67, 85, 85, 99, 99, 110, 112, 139, 139, 147, 147, 154, 166, 204, 204, 223, 235, 235, 302, 302, 309, 345, 360, 360, 439, 443, 443, 450, 450, 468, 665, 665, 692, 692, 775, 818, 862, 937], "ζ = 1/2": [-95, -95, 42, 42, 79, 79, 102, 102, 108, 116, 124, 133, 142, 142, 153, 153, 166, 198, 198, 223, 236, 236, 301, 301, 318, 328, 359, 359, 428, 443, 443, 450, 450, 466, 665, 665, 692, 692, 781, 823, 855, 938]}}, "density_of_states": {"bin_width_cm-1": 50, "percent_of_modes": [2, 9, 14, 9, 9, 8, 6, 4, 7, 7, 0, 0, 0, 7, 2, 3, 3, 4, 0], "percent_imaginary": 5.2}, "mean_frequency_cm-1": null, "zero_point_energy_meV_per_atom": null, "vibrational_entropy_J_per_K_mol_atoms": null, "isochoric_heat_capacity_J_per_K_mol_atoms": null}, "ground_state": {"method": "r²SCAN", "program": "our DFT code", "energy_above_hull_meV_per_atom": 50, "magnetic_order": "none"}, "notes_on_the_results": {"notes": ["There are imaginary modes at 4 of the 4 wavevectors that were calculated. The lowest calculated mode is 95i cm⁻¹ at A. It has 66% of its kinetic energy on O and 34% on Ba, and moves the atoms mostly perpendicular to c. O moves furthest. So the crystal would distort at 0 K, unless zero-point motion prevents it. Heat can make such a structure stable, which harmonic phonons can't show.", "The sums over the modes don't count as values, since they need every mode to be real. With every imaginary mode, which is 5.2% of all, taken as a real one of the same size, the sums over the zone give a mean frequency of 329 cm⁻¹, a zero-point energy of 61.2 meV per atom, and at 298 K an entropy of 24.9 and a heat capacity of 19.6 J/(K·mol of atoms). The lowest gap in the spectrum runs from 372 to 405 cm⁻¹."]}, "run_times": {"this_property": ["Our DFT code, r²SCAN single point, 15 runs (14 atoms, 4×4×4 k-mesh): 10 to 23 s each on 4 vCPUs, summing to 4.9 min.", "Our DFT code, r²SCAN single point, 35 runs (28 atoms, 32 k-points): 9 to 22 s each on 16 vCPUs, summing to 8.1 min.", "Our DFT code, r²SCAN DFPT permittivity and Born charges with their ground state (14 atoms, 48 k-points, further k-points of its own for the field's response): 13 s on 16 vCPUs (AMD EPYC).", "phonopy, phonon spectrum and thermal properties from given force constants (14 atoms): 6 s on 4 vCPUs (AMD EPYC).", "phonopy, phonon density of states from given force constants (14 atoms): 3 s on 4 vCPUs (AMD EPYC).", "phonopy, phonon dispersion from given force constants (14 atoms): 2 s on 4 vCPUs (AMD EPYC).", "Together these used 2.6 vCPU-hours."]}}